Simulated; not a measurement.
{"formula": "CaPd2Ag3", "space_group": "P6/mmm", "property": "electric field gradients and quadrupole couplings", "method": {"name": "r²SCAN", "program": "our DFT code", "known_error": "In our tests on 74 crystals, 83 quadrupole couplings of various elements lay typically 10% from the measured ones, and within 25% four times in five, though small ones can be far off."}, "notes": ["The gradients are for atoms at rest. Vzz is the tensor's principal value of largest size. A coupling is the size of eQVzz/h, for the isotope's tabulated quadrupole moment Q (Stone, IAEA, INDC(NDS)-0833, 2021).", "The gradient at Pd is what is left of large parts that cancel. In our repeats of gradients over 0.3 × 10²¹ V/m² that passed our other checks, our DFT code's and VASP's sizes differed by over a quarter at 3 of 36 sites of Pd and 12 of 55 of Pt."], "caution": "Some of these results are doubtful; see the notes after them.", "values": {"sites": {"Ca": {"Vzz_1e21_V_per_m2": 3.48, "asymmetry": 0.0, "Vzz_axis": "along c", "isotope": "43Ca", "quadrupole_coupling_size_MHz": 3.44, "highest_NQR_line_MHz": 0.737}, "Pd": {"Vzz_1e21_V_per_m2": -3.88, "asymmetry": 0.0, "isotope": "105Pd", "quadrupole_coupling_size_MHz": 61.8, "highest_NQR_line_MHz": 18.6}, "Ag": {"Vzz_1e21_V_per_m2": 9.75, "asymmetry": 0.53}}}, "structure": {"cell": {"a": 5.435, "c": 4.564}, "sites": [["Ca", "1a", 0, 0, 0], ["Pd", "2c", "1/3", "2/3", 0], ["Ag", "3g", 0.5, 0, 0.5]], "relaxed_in": "r²SCAN", "starting_structure": "a calculated one from the Alexandria database"}, "ground_state": {"method": "r²SCAN", "program": "our DFT code", "energy_above_hull_meV_per_atom": 49, "magnetic_order": "none"}, "notes_on_the_results": {"notes": ["At Pd and Ag, a coarser mesh of k-points may change the gradient by up to a quarter, or by 0.04 × 10²¹ V/m² where it is small."]}, "run_times": {"this_property": ["Our DFT code, r²SCAN single point with electric field gradients, 2 runs (6 atoms): 22 s (2,016 k-points) and 32 s (4,050 k-points) on 4 vCPUs (AMD EPYC)."]}}